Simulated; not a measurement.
{"formula": "YHfRu2", "space_group": "P4/mmm", "property": "Bader charges", "method": {"name": "r²SCAN, with Bader's analysis of the density", "program": "our DFT code", "known_error": "In our tests on over 100 crystals, our DFT code's and VASP's mean charges of an element differed by 0.01 e in the median, and by about 0.3 e at most, in perchlorates, where our DFT code's match a calculation with all the electrons."}, "notes": ["A Bader charge is not an oxidation state: in a salt it's usually smaller, and in an alloy it also counts how the atoms share the space.", "Our own script averages the atoms' charges, and gives any maximum of the density on a bond between two like atoms of a non-metal or metalloid to those atoms.", "Electrons between the atoms, as in an electride, count as an atom's unless the density has a maximum there.", "The values leave out spin–orbit coupling."], "caution": "The crystal's structure or ground state is in some doubt; see the notes after the results.", "values": {"mean_charges_e": {"Y": 1.52, "Hf": 1.48, "Ru": -1.5}, "mean_basin_volumes_Å3": {"Y": 13.2, "Hf": 14.1, "Ru": 22.4}}, "structure": {"cell": {"a": 4.68, "c": 3.29}, "sites": [["Y", "1a", 0, 0, 0], ["Hf", "1c", 0.5, 0.5, 0], ["Ru", "2e", 0, 0.5, 0.5]], "relaxed_in": "r²SCAN", "starting_structure": "a calculated one from the Alexandria database"}, "ground_state": {"method": "r²SCAN", "program": "our DFT code", "energy_above_hull_meV_per_atom": 60, "magnetic_order": "none"}, "notes_on_the_results": {"notes": ["The remaining notes are on the crystal's structure and ground state.", "Another structure of this formula, one from Alexandria in space group P4/mmm too but with its atoms arranged differently, lies 54 meV per atom below the crystal."]}, "run_times": {"this_property": ["Our DFT code, r²SCAN single point with Bader charges (4 atoms, 2,744 k-points): 37 s on 4 vCPUs (Intel Xeon)."]}}